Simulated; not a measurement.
{"formula": "Y2Ir2Zn15", "space_group": "R-3m", "property": "Bader charges", "method": {"name": "r²SCAN, with Bader's analysis of the density", "program": "our DFT code", "known_error": "In our tests on over 100 crystals, our DFT code's and VASP's mean charges of an element differed by 0.01 e in the median, and by about 0.3 e at most, in perchlorates, where our DFT code's match a calculation with all the electrons."}, "notes": ["Sites are numbered by element in the order of the structure's list, and are given only where an element's atoms differ by 0.05 e or more.", "A Bader charge is not an oxidation state: in a salt it's usually smaller, and in an alloy it also counts how the atoms share the space.", "Our own script averages the atoms' charges, and gives any maximum of the density on a bond between two like atoms of a non-metal or metalloid to those atoms.", "Electrons between the atoms, as in an electride, count as an atom's unless the density has a maximum there.", "The values leave out spin–orbit coupling."], "structure": {"cell": {"a": 8.879, "c": 12.865}, "sites": [["Y", "6c", 0, 0, 0.3327], ["Ir", "6c", 0, 0, 0.1094], ["Zn", "9d", 0.5, 0, 0.5], ["Zn", "18f", 0.2827, 0, 0], ["Zn", "18h", 0.1656, 0.8344, 0.4836]], "relaxed_in": "r²SCAN", "starting_structure": "a calculated one from the Alexandria database"}, "values": {"mean_charges_e": {"Y": 1.69, "Ir": -1.1, "Zn": -0.08}, "charges_of_unlike_sites_e": {"Zn1": 0.07, "Zn2": -0.11, "Zn3": -0.12}, "mean_basin_volumes_Å3": {"Y": 16.1, "Ir": 20.7, "Zn": 14.6}}, "ground_state": {"method": "r²SCAN", "program": "our DFT code", "energy_above_hull_meV_per_atom": 41, "magnetic_order": "none"}, "run_times": {"this_property": ["Our DFT code, r²SCAN single point with Bader charges (19 atoms, 400 k-points): 33 s on 16 vCPUs (Intel Xeon)."]}}